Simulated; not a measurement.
{"formula": "CsBiZn2Cl8", "space_group": "R-3", "property": "orbital make-up of the electronic states", "method": {"name": "r²SCAN+rVV10, with Löwdin's projections of the states", "program": "our DFT code", "known_error": "In our tests on 61 crystals, our DFT code and VASP agreed within 0.05 eV on a centre and 1 point on a share nine times in ten, but another choice of orbitals often changes a share by 10 to 60% of itself, and typically moves a centre by 0.1 eV, or by 0.3 for an early metal's d and 0.7 for a metal's p."}, "notes": ["Our DFT code projects the states on free atoms' orbitals, made orthogonal by Löwdin's method, and our own script averages over energy, so counts and shares are approximate.", "A shell's centre is the mean energy of the middle 80% of its filled states, over all its element's atoms, and its marks are the means around their 10% and 90% points. Its count includes its share of the bonds, so a formally empty shell has one too.", "In our tests against measurement (in arXiv:1505.05245 and arXiv:2007.11150), r²SCAN put the d states of Zn and Cd 1.6 to 3.2 eV too high.", "Energies are from the valence-band top, and states are counted down to −17 eV. A shell may have gaps between its marks, so its centre is a mean and needn't be a level. Weight in a distant band can pull a mark far out, and the centre too.", "The shares of the highest filled and the lowest empty state are means over any states that are degenerate with them. Those within 0.3 eV can differ, since a flatter band nearby can outweigh that state.", "The rest of the states lies in shells that aren't named, such as most elements' outer s, or in no orbital, as between the atoms. Most metals' empty p shells aren't projected on, so their neighbours' counts and shares take in part of that weight.", "The empty d shell of Cs isn't projected on, so the other atoms' shares take in part of that weight.", "These states are calculated without spin–orbit coupling, which would split Bi 6p and Cs 5p.", "The remaining notes are on the crystal's structure and ground state.", "Without spin–orbit coupling, the gap in r²SCAN+rVV10 of a compound of Pb, Bi or Po can be far wider than the real one, as it is in PbTe and Bi₂Te₃.", "With spin–orbit coupling a gap in r²SCAN+rVV10 is usually too narrow, so it needn't be nearer the real one than the gap without."], "caution": "The crystal's structure or ground state is in some doubt; see the notes after the results.", "values": {"filled_shells": {"Cs 5p": {"electrons_per_atom": 6.0, "centre_eV": -6.01, "lower_mark_eV": -6.1, "upper_mark_eV": -5.7}, "Bi 6s": {"electrons_per_atom": 2.0, "centre_eV": -9.21, "lower_mark_eV": -13.0, "upper_mark_eV": -1.6}, "Bi 6p": {"electrons_per_atom": 1.8, "centre_eV": null, "lower_mark_eV": null, "upper_mark_eV": -2.4}, "Zn 3d": {"electrons_per_atom": 10.0, "centre_eV": -5.28, "lower_mark_eV": -5.5, "upper_mark_eV": -4.0}, "Cl 3p": {"electrons_per_atom": 5.6, "centre_eV": -1.78, "lower_mark_eV": -4.2, "upper_mark_eV": -0.4}}, "shares_within_0.3_eV_of_the_valence_band_top_percent": {"Cl 3p": 96, "Zn 3d": 2, "Bi 6s": 1, "the rest": 1}, "shares_within_0.3_eV_of_the_conduction_band_bottom_percent": {"Bi 6p": 59, "Cl 3p": 21, "the rest": 20}, "shares_of_the_highest_filled_state_percent": {"Cl 3p": 97, "Zn 3d": 2, "the rest": 1}, "shares_of_the_lowest_empty_state_percent": {"Bi 6p": 56, "Cl 3p": 18, "the rest": 26}}, "structure": {"cell": {"a": 6.408, "c": 27.755}, "sites": [["Cs", "3a", 0, 0, 0], ["Bi", "3b", 0, 0, 0.5], ["Zn", "6c", 0, 0, 0.2532], ["Cl", "6c", 0, 0, 0.3318], ["Cl", "18f", 0.0093, 0.3232, 0.8897]], "relaxed_in": "r²SCAN+rVV10", "starting_structure": "a calculated one from the Alexandria database"}, "ground_state": {"method": "r²SCAN+rVV10", "program": "our DFT code", "energy_above_hull_meV_per_atom": 21, "magnetic_order": "none"}, "notes_on_the_results": {"notes": ["Part of Bi 6p lies far down, among the s bands, which pull its lower mark down to −14.5 eV, and can pull its centre too, which comes out at −5.07 eV, so neither is given as a value.", "The highest energy at which Cs 5p holds most of the states is −5.89 eV, and the next band begins 0.35 eV above that.", "The remaining notes are on the crystal's structure and ground state.", "The crystal's relaxation moved far from the starting structure."]}, "run_times": {"this_property": ["Our DFT code, r²SCAN+rVV10 single point with density of states (12 atoms, 5×5×5 k-mesh, 10×10×10 k-mesh for the density of states): 25 s on 16 vCPUs (Intel Xeon)."]}}